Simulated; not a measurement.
{"formula": "MnGe", "space_group": "P2_13", "property": "dilute substitutional solute", "of": {"solute": "Sb"}, "method": {"name": "r²SCAN supercell, relaxed in a fixed cell and corrected for its strain", "program": "dft", "known_error": "In pure non-magnetic metals, plain r²SCAN missed 22 measured heats of solution by 0.13 eV on average and up to 0.5, 32 changes of volume by 0.6 Å³ and up to 3.8, with transition metals' the worst, and 18 bindings with a vacancy by 0.07 eV and up to 0.2, and all three heats at saturation were 0.3 to 0.7 eV too high; no compound was checked; no magnet was checked in this functional."}, "notes": ["One atom of Sb took the place of one of Ge or Mn in an antiferromagnetic supercell of 64 atoms that repeats every 9.7 Å, and the atoms were relaxed in the fixed cell. Each of four unlike sites was calculated.", "The remaining notes are on the crystal's structure and ground state.", "A real form can lie above another if it is made at high pressure or temperature. DFT can also misrank two forms, as r²SCAN puts rutile above anatase, and hcp Co above bcc.", "A non-collinear magnetic order, of which none was calculated, may be lower.", "r²SCAN can give a metal moments that are too large, or that the real one lacks, and can choose the wrong order.", "r²SCAN's large moments on Mn made several metals' volumes over 5% too large in our tests."], "caution": "The crystal's structure or ground state is in some doubt; see the notes after the results.", "structure": {"cell": {"a": 4.855}, "sites": [["Mn", "4a", 0.3619, 0.3619, 0.3619], ["Ge", "4a", 0.6558, 0.6558, 0.6558]], "relaxed_in": "r²SCAN", "starting_structure": "a calculated one from the Materials Project"}, "values": {"replaces": "Ge", "heat_of_solution_from_its_element_eV": 0.63, "chemical_potential_of_the_replaced_atom_for_that_heat_from_its_element_eV": 0.0, "heat_of_solution_at_saturation_eV": 0.79, "change_of_volume_Å3_per_solute_atom": 11.4}, "ground_state": {"method": "r²SCAN", "program": "dft", "energy_above_hull_meV_per_atom": 88, "magnetic_order": "antiferromagnetic"}, "notes_on_the_results": {"notes": ["Its heat of solution on Ge is 0.63 eV, counted from rhombohedral Sb (space group R-3m). By these energies the host lies above a mixture of other phases, and so can't grow in equilibrium. The conditions that those would set stand in for its growth, with a chemical potential, counted from the element at 0 K, of 0.00 eV for Ge. The heat would be 0.68 eV on Ge, 2.23 eV on Mn and 2.39 eV on Mn. At saturation the heat on Ge is 0.79 eV, with chemical potentials, counted from the elements at 0 K, of −0.16 eV for Sb and 0.00 eV for Ge, in equilibrium with elemental Ge, solid Mn₅Ge₃ from the Materials Project and solid MnSb from the Materials Project. The higher the heat at saturation, the less dissolves. The host lies 88 meV per atom above its competing phases of other formulas, and is taken as level with them for the chemical potentials, which is a convention: setting them by the host and some of those phases could move a heat by many times that much.", "With the Sb on Ge, relaxing moves the nearest atoms: 7 Mn by 0.07 Å outwards on average; 3 Ge by 0.06 Å outwards on average. The Sb ends 0.02 Å off the site, and as nearest neighbours has 7 Mn at 2.61 to 2.76 Å and 6 Ge at 3.04 to 3.08 Å. By the cell's stress and the host's bulk modulus, each atom of Sb would swell the crystal by 11.4 Å³, or 80% of a mean atom's volume. For the fixed cell's strain, 0.02 eV has been taken off its energy there. For a large misfit, larger cells changed the heats by up to 0.2 eV in our three tests, and may change them by more. The Sb has next to no moment.", "On Ge the Sb would change the volume by +11.6 Å³, and has 7 Mn at 2.57 to 2.78 Å and 5 Ge at 3.05 to 3.08 Å. On Mn it would change the volume by +27.1 Å³, and has 7 Ge at 2.81 to 2.89 Å and 6 Mn at 2.87 to 3.16 Å. On Mn it would change the volume by +29.1 Å³, and has 7 Ge at 2.72 to 2.93 Å and 6 Mn at 2.92 to 3.07 Å.", "No site between the atoms was calculated. Each cell was relaxed again after the Sb had been pushed 0.3 Å off its place, so that no symmetry could hold it. That gained no more than 0.02 eV. A lower form may still have been missed. Zero-point motion and the entropy of vibrations are left out.", "The remaining notes are on the crystal's structure and ground state.", "Another structure of this formula, one built by analogy with a form of NiGe, in space group P6_3/mmc, lies 57 meV per atom below the crystal.", "In its magnetic order, a distortion strains the crystal by up to 1.0% and shifts atoms by up to 0.04 Å, which is averaged out in the structure that is given."]}, "run_times": {"this_property": ["Choice of a supercell: 2 s on 16 vCPUs (Intel Xeon).", "r²SCAN single point (16 atoms, 576 k-points, spin-polarised): 50 s on 16 vCPUs (AMD EPYC).", "r²SCAN single point, 6 runs (spin-polarised): from 41 s (16 atoms, 576 k-points) to 9.6 min (64 atoms, 144 k-points) on 16 vCPUs (AMD EPYC), summing to 38 min.", "r²SCAN relaxation in a fixed cell, 12 runs (64 atoms, 16 k-points, spin-polarised): from 1.7 min (4 steps) to 3.2 min (5 steps) on 16 vCPUs (AMD EPYC), summing to 30 min.", "Together these used 18 vCPU-hours.", "Its runs, timed or not, include those on the perfect crystal, but not any shared ones behind its elements' energies and its competing phases."]}}